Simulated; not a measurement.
{"material": "amorphous Si₃₇Al₃₃La₃₀ oxide", "nominal_atomic_percent": {"Al": 12.29, "La": 11.17, "O": 62.76, "Si": 13.78}, "how_its_cells_were_made": "The learned potential PET-MAD-S 1.6 cooled 6 melts of about 102 atoms (starting temperature 4200 to 4400 K) at 92 to 97 K/ps, with its pressure corrected to DFT's, to 45% of their starting temperature, and then to 300 K in a few ps. VASP, in r²SCAN+rVV10 without spin, then relaxed each glass's atoms and volume at 0 K. Springs kept the hot anions from pairing. So fast a quench leaves more disorder than a real glass has, and the composition may really crystallise or unmix.", "cell": "Number 6 of 6. One cell's values scatter about the glass's.", "atoms_in_the_cell": {"Al": 12, "La": 12, "O": 64, "Si": 14}, "structure": {"method": "A learned potential's quench, last relaxed in r²SCAN+rVV10 by our DFT code.", "cubic_cell_side_angstrom": 11.351, "positions_angstrom": {"Al": [[4.0, 1.26, 0.85], [3.65, 5.03, 5.43], [2.68, 0.38, 7.01], [4.04, 1.02, 3.94], [0.28, 3.76, 0.89], [0.59, 9.81, 7.73], [0.04, 6.43, 2.33], [1.57, 7.12, 4.52], [9.15, 10.01, 10.43], [1.7, 5.44, 10.91], [2.74, 9.98, 4.96], [11.32, 9.34, 3.39]], "La": [[6.07, 0.51, 6.56], [0.59, 8.73, 11.25], [10.09, 0.95, 1.72], [7.39, 5.69, 2.3], [6.88, 8.56, 4.41], [10.23, 3.97, 9.5], [6.26, 8.45, 9.43], [7.15, 1.83, 10.1], [3.99, 7.14, 1.86], [9.67, 2.75, 5.83], [1.23, 6.33, 7.61], [7.29, 5.64, 6.95]], "O": [[7.72, 0.84, 1.35], [8.47, 6.96, 4.88], [1.63, 9.49, 9.14], [9.88, 8.53, 9.83], [7.94, 5.37, 0.01], [5.71, 4.04, 10.62], [7.31, 2.9, 6.12], [11.01, 8.14, 2.15], [0.32, 5.6, 0.81], [10.07, 5.65, 3.23], [5.61, 7.15, 6.45], [1.42, 8.87, 4.35], [3.77, 2.91, 0.58], [0.64, 10.73, 2.48], [2.76, 4.29, 6.81], [9.12, 0.17, 6.49], [3.57, 11.04, 8.31], [5.98, 7.73, 0.51], [1.41, 6.78, 9.87], [5.78, 9.56, 7.2], [9.96, 9.87, 4.37], [3.17, 10.69, 3.36], [3.38, 5.44, 0.01], [5.63, 7.1, 3.3], [10.2, 2.87, 0.44], [4.16, 8.97, 5.2], [2.41, 9.08, 1.37], [0.77, 3.36, 2.5], [5.37, 4.57, 5.53], [9.6, 1.11, 4.11], [7.21, 3.85, 3.7], [1.07, 3.84, 10.63], [1.82, 1.81, 7.26], [0.92, 3.15, 5.14], [3.71, 0.24, 5.58], [5.31, 2.04, 4.73], [10.23, 6.14, 8.58], [5.47, 0.58, 0.07], [2.95, 4.36, 3.98], [8.28, 7.79, 7.85], [10.35, 10.62, 0.12], [6.21, 10.02, 1.95], [2.57, 0.32, 0.92], [6.34, 6.17, 9.2], [11.02, 8.34, 7.5], [1.65, 10.38, 6.44], [7.48, 10.87, 4.68], [9.49, 4.94, 5.86], [8.51, 11.08, 9.14], [5.02, 0.95, 2.39], [10.99, 11.11, 8.3], [2.77, 6.57, 5.64], [9.49, 2.0, 8.27], [7.82, 4.07, 9.1], [3.49, 8.36, 7.74], [7.99, 8.15, 2.23], [11.33, 6.7, 5.23], [2.59, 1.84, 3.5], [5.22, 4.99, 1.66], [6.02, 1.41, 8.49], [7.66, 9.52, 11.18], [4.18, 9.15, 10.12], [1.69, 6.52, 2.91], [0.3, 3.97, 7.52]], "Si": [[9.06, 11.12, 4.85], [2.23, 10.56, 2.02], [6.24, 0.24, 1.51], [6.28, 3.34, 4.9], [1.51, 3.27, 6.71], [7.01, 8.79, 1.15], [3.26, 9.57, 8.91], [9.77, 7.69, 8.41], [4.7, 8.46, 6.63], [6.97, 5.02, 10.14], [9.56, 0.39, 8.08], [9.86, 6.11, 4.8], [1.85, 3.22, 3.72], [4.51, 4.3, 0.4]]}}, "density": {"method": "The volume that VASP's r²SCAN+rVV10 gave after the learned potential's quench.", "known_error": "It was 4% from the measured density (root mean square) in 45 oxide glasses and dense films.", "g_per_cm3": 3.87}, "thermal_conductivity": {"method": "Calculated by the harmonic theory of Allen and Feldman, in r²SCAN+rVV10 without spin, by our plane-wave PAW DFT code. That relaxed the cell's atoms again at its volume, to 0.003 eV/Å, and found its force constants by perturbation theory, at 500 eV and Γ. They were interpolated to 4×4×4 wavevectors, with the long-ranged forces of the Born charges. A mode's diffusivity sums its couplings to the others by the heat flux, and we gave that sum's delta function a Gaussian's standard deviation of 1.2 meV, which is four spacings of the lower half of the modes. The modes have Bose–Einstein statistics, and the structure is frozen at every temperature. Anharmonicity, the long free paths of sound waves, any electrons' heat and a film's interfaces are left out.", "known_error": "It usually reads low, and it failed its check on films. For about 55 bulk oxide glasses at room temperature, it gave a median 0.8 of the measured value, and 0.65 to 1.1 for eight in ten. About a quarter of those were measured as diffusivities, which we multiplied by our own heat capacities. For 19 oxide and nitride films the median was 0.8 too, but that range was 0.5 to 1.6, and it predicted the changes between one laboratory's films no better than assuming none. In–Zn and In–Ga–Zn oxides read 0.45 to 0.75, and no oxide of Hf or Zr could be checked. Other temperatures are nearly unchecked, and the cold values can be much lower still, as Si₃N₄'s was at 100 K.", "at_300_k_w_per_m_k": 0.628, "along_x_y_and_z_at_300_k_w_per_m_k": [0.61, 0.663, 0.611], "by_temperature_w_per_m_k": {"100 K": 0.344, "150 K": 0.454, "200 K": 0.531, "250 K": 0.586, "300 K": 0.628, "400 K": 0.684, "500 K": 0.719, "600 K": 0.74}}, "dielectric_response": {"method": "Perturbation theory in r²SCAN+rVV10 by our DFT code, on a shifted 2×2×2 mesh, with the ions' part from the harmonic modes at Γ. One soft mode can dominate that part in a cell.", "known_error": "These weren't themselves checked against measurements. In 356 oxide cells both constants were a median 2% above those of a method in VASP, whose static constant erred by about 25% against measured oxides. That one was 1.6 to 1.8 times too high for five of nine films with much La or Zr, and only 0.4 to 0.6 of the four highest measured constants, those of Nb₂O₅, SrTa₂O₆, LaLuO₃ and a bismuth borate.", "electronic_dielectric_constant": 2.92, "static_dielectric_constant": 9.85, "mean_born_charges_e": {"Al": 2.7, "La": 3.93, "O": -1.92, "Si": 3.11}}, "run_times": ["r²SCAN+rVV10 relaxation, perturbation theory with a field and Allen–Feldman sums in our DFT code (102 atoms): 576 s on 16 vCPUs (AMD EPYC)."]}